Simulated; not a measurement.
{"material": "amorphous SiO₂/largely crystalline HfO₂ with an oxide layer of 75% Pa and 25% In", "family": "dipole layers between amorphous silica and largely crystalline hafnia", "design": {"dopant": "In", "codopant": "Pa", "share": 75}, "added_cations_1e14_per_cm2": {"In": 1.81, "Pa": 5.44}, "method": "Learned potentials made this structure. NEP89 quenched the two films, and PET-MAD relaxed them, and then, with every mass set to 25 u, melted the middle of the stack at 5000 K, held it at 3200 K for 4.5 ps, cooled it to 1400 K in 9 ps and then to 100 K, and relaxed it. r²SCAN at 500 eV (PAW, Γ point, dipole correction) then relaxed it for up to 12 steps, towards 0.12 eV/Å. Atoms tagged 0 stayed where the potentials put them, and those tagged 2 moved as one body. The undoped stacks' and crystalline oxides' values were calculated beforehand in the DFT code, with the same PAW files. A threshold shift is the vacuum step of a blank, which is the same stack with a layer of HfO₂, less this stack's.", "check_against_measurements": "This method missed its check: for six elements, differences between mean shifts were 0.32 V off, where 0.25 was allowed and predicting no change gives 0.44. That supports a large change's direction, and not its size. The other quantities are unchecked. No measured shift was compared for In. No measured shift was compared for Pa.", "limits": "There is no silicon channel, gate metal or fixed charge, and the layer was put at the interface by hand. The potentials have no explicit long-range electrostatics. PET-MAD's energies favour large dipoles more than r²SCAN's do, so it probably exaggerates differences between layers. The slab's free faces can set its gap. The melt's height is fixed by an assumed volume for each oxide, which the added thickness mostly repeats.", "note": "This is one small glass. Its step scatters from glass to glass by 0.6 to 1.2 V, depending on the layer, so only the mean of many is a prediction. A state's shares are as the DFT code divides it among the atoms, and another division would give other shares.", "zero_of_the_shifts": "The blank only adds HfO₂ to HfO₂, which should shift nothing, yet its vacuum step lies 0.26 ± 0.05 V from that of the stack with no layer, for an unknown cause. So the zero of these shifts is unsure by about that much, and those from the blank were mostly more negative than the measured ones. This layer's mean shift is negative from the blank and positive from the stack with no layer, so the calculation doesn't show which way it moves a threshold.", "threshold_shift_of_all_cells_V": {"mean": -0.176, "standard_error": 0.06, "cells": 127, "mean_from_the_stack_with_no_layer": 0.085}, "r2SCAN": {"vacuum_step_hafnia_less_silica_eV": -0.872, "slab_gap_eV": 2.255, "highest_filled_state_shares": {"O": 0.95, "Si": 0.0, "Hf": 0.04, "Pa": 0.01, "In": 0.0}, "lowest_empty_state_shares": {"O": 0.1, "Si": 0.0, "Hf": 0.0, "Pa": 0.9, "In": 0.0}, "threshold_shift_V": -0.982, "largest_force_left_eV_per_angstrom": 0.709, "dopants": {"In": {"effective_coordination_number": 4.8, "oxygen_bond_angstrom": 2.157, "share_of_its_oxygens_on_Si": 0.44, "share_of_its_oxygens_on_Hf": 0.78}, "Pa": {"effective_coordination_number": 5.38, "oxygen_bond_angstrom": 2.185, "share_of_its_oxygens_on_Si": 0.4, "share_of_its_oxygens_on_Hf": 0.6}}, "Si_O_Si_bridges": 41, "oxygens_on_one_Si": 14, "O_O_bonds": 0}, "structure_from_the_learned_potentials": {"cell_angstrom": [10.5, 10.5, 29.0], "elements": "O O O O O O O O O O Si O O Si O Si O Si Si Si O O Si O Si Si O O O O O O O O O Si Si Si Si O O O O Si Si Si Si O O O O O O Si O Si Si Si O Si Si O O O Si O O O O O O O Hf O O Hf O O O Hf Hf O Hf O Hf Hf Hf Hf O Hf O O Hf O O O Hf Hf Hf O O O O O O O O O O O O Hf Hf O Hf Hf O O O Hf O O Hf O O O O O Hf O O O O O O Hf O O Hf O O O O Hf O O Pa O O O O O O O Pa Pa O Pa O O In O O O Pa O O Pa In O", "tags": "00000010100110011001011100111000000101111111001101010010101110101011111111121122221111221121212211222221111222121122121111112121212212212211222211111111111111111111111111", "positions_angstrom": [[5.554, 1.892, 5.977], [6.562, 4.452, 5.469], [10.26, 9.547, 7.415], [0.335, 1.472, 8.534], [4.855, 10.169, 7.342], [3.696, 0.195, 5.001], [3.782, 3.594, 13.411], [0.95, 10.071, 5.088], [7.506, 6.718, 11.793], [6.982, 8.707, 7.443], [5.445, 3.518, 6.272], [9.952, 6.752, 12.618], [5.024, 7.402, 10.9], [2.313, 3.588, 5.905], [0.058, 5.784, 7.68], [3.955, 7.34, 9.685], [9.054, 4.105, 17.658], [0.138, 5.9, 6.066], [1.889, 1.726, 8.137], [10.084, 3.144, 16.864], [4.656, 7.613, 8.247], [2.883, 8.523, 9.938], [8.876, 5.816, 11.827], [8.745, 0.502, 9.059], [2.177, 0.62, 5.461], [10.296, 10.442, 8.743], [6.87, 1.471, 10.479], [1.372, 8.447, 12.079], [9.388, 2.156, 10.94], [8.821, 9.131, 5.384], [3.919, 3.954, 5.814], [5.776, 3.847, 7.861], [0.394, 7.495, 5.716], [2.238, 0.575, 7.07], [6.264, 9.827, 5.201], [5.921, 0.228, 10.87], [7.304, 8.705, 5.829], [3.253, 1.843, 10.85], [0.133, 5.788, 9.328], [0.655, 7.264, 9.719], [0.929, 10.417, 13.809], [6.3, 5.368, 9.973], [2.088, 1.548, 11.936], [2.634, 4.838, 10.584], [7.601, 5.665, 5.912], [6.919, 4.729, 8.665], [3.86, 5.191, 13.173], [9.185, 9.843, 12.426], [7.612, 5.646, 7.534], [3.348, 5.86, 9.554], [9.173, 5.46, 5.465], [6.75, 5.339, 15.342], [2.057, 3.175, 7.453], [10.387, 9.056, 5.872], [0.539, 9.824, 10.034], [5.102, 0.3, 5.858], [6.051, 6.235, 11.328], [5.566, 8.991, 8.208], [1.144, 4.663, 9.965], [1.364, 8.479, 10.481], [8.247, 1.938, 9.763], [7.103, 7.134, 5.375], [5.334, 5.447, 12.532], [1.957, 2.213, 5.039], [7.704, 9.822, 13.214], [1.336, 4.87, 5.555], [5.778, 9.65, 9.665], [7.948, 3.399, 9.06], [3.457, 3.454, 10.682], [9.279, 5.601, 10.233], [2.842, 1.39, 9.367], [3.767, 3.474, 16.605], [7.486, 7.316, 15.824], [0.593, 2.828, 13.674], [8.711, 9.837, 19.87], [1.212, 7.22, 22.466], [0.832, 4.066, 16.328], [7.965, 4.594, 19.948], [8.212, 5.854, 23.942], [9.962, 4.555, 23.571], [4.715, 1.97, 22.47], [4.715, 5.851, 23.939], [7.467, 3.087, 18.618], [8.24, 7.052, 20.337], [9.854, 5.601, 19.904], [6.701, 0.166, 19.902], [6.46, 9.803, 23.568], [6.465, 4.558, 23.569], [6.694, 2.384, 16.585], [4.783, 8.713, 17.959], [6.461, 8.331, 22.177], [1.92, 1.323, 16.1], [1.212, 1.969, 22.471], [3.672, 5.867, 14.628], [1.211, 8.66, 23.992], [8.21, 0.602, 23.946], [1.293, 10.003, 16.708], [9.95, 0.935, 19.613], [9.96, 9.805, 23.569], [2.963, 3.08, 22.185], [9.963, 3.081, 22.183], [8.209, 8.66, 23.989], [4.716, 3.411, 23.996], [3.449, 9.913, 17.002], [1.262, 1.494, 20.395], [7.742, 0.604, 14.183], [1.101, 6.86, 20.422], [4.709, 0.601, 23.941], [9.962, 8.33, 22.179], [2.962, 8.332, 22.179], [9.345, 6.279, 15.37], [8.212, 7.219, 22.464], [2.95, 6.488, 19.706], [8.3, 8.932, 16.758], [4.711, 7.219, 22.465], [2.964, 4.555, 23.572], [9.206, 2.573, 15.59], [1.213, 5.85, 23.94], [4.706, 10.176, 19.81], [8.1, 0.568, 16.218], [3.52, 4.457, 19.643], [6.137, 10.301, 17.011], [8.546, 8.252, 18.642], [7.891, 8.46, 14.096], [8.213, 3.412, 23.996], [5.908, 1.815, 19.083], [9.96, 5.802, 21.984], [0.278, 2.16, 17.971], [8.212, 1.968, 22.471], [5.987, 4.503, 18.258], [1.212, 3.408, 23.999], [2.955, 0.553, 21.985], [4.827, 6.922, 20.47], [2.962, 5.804, 21.985], [9.958, 0.552, 21.986], [2.706, 10.443, 19.824], [4.712, 8.659, 23.992], [6.46, 0.553, 21.985], [6.478, 6.036, 19.592], [10.027, 0.006, 15.99], [1.209, 0.6, 23.944], [6.464, 5.803, 21.982], [6.465, 3.082, 22.182], [2.961, 9.806, 23.57], [2.21, 5.735, 17.854], [0.843, 10.071, 18.669], [4.863, 5.436, 16.451], [4.582, 6.667, 18.154], [4.333, 1.281, 14.866], [4.526, 0.948, 11.283], [6.557, 8.745, 19.071], [10.039, 6.892, 18.323], [8.644, 4.464, 12.678], [2.989, 8.482, 19.106], [2.18, 3.461, 18.544], [10.404, 1.295, 12.515], [6.504, 9.897, 12.144], [2.571, 2.267, 14.437], [5.514, 7.646, 16.118], [3.199, 1.51, 18.666], [0.577, 6.218, 16.635], [8.462, 1.235, 18.082], [1.089, 8.135, 15.708], [7.401, 6.682, 17.823], [4.828, 1.438, 16.957], [0.649, 4.15, 19.794], [8.215, 1.884, 20.375], [0.045, 8.411, 13.745], [8.525, 4.386, 14.719], [2.689, 5.544, 12.069]]}, "structure_after_r2SCAN": {"cell_angstrom": [10.5, 10.5, 29.0], "elements": "O O O O O O O O O O Si O O Si O Si O Si Si Si O O Si O Si Si O O O O O O O O O Si Si Si Si O O O O Si Si Si Si O O O O O O Si O Si Si Si O Si Si O O O Si O O O O O O O Hf O O Hf O O O Hf Hf O Hf O Hf Hf Hf Hf O Hf O O Hf O O O Hf Hf Hf O O O O O O O O O O O O Hf Hf O Hf Hf O O O Hf O O Hf O O O O O Hf O O O O O O Hf O O Hf O O O O Hf O O Pa O O O O O O O Pa Pa O Pa O O In O O O Pa O O Pa In O", "tags": "00000010100110011001011100111000000101111111001101010010101110101011111111121122221111221121212211222221111222121122121111112121212212212211222211111111111111111111111111", "positions_angstrom": [[5.554, 1.892, 5.977], [6.562, 4.452, 5.469], [10.26, 9.547, 7.415], [0.335, 1.472, 8.534], [4.855, 10.169, 7.342], [3.696, 0.195, 5.001], [3.726, 3.557, 13.519], [0.95, 10.071, 5.088], [7.485, 6.553, 11.929], [6.982, 8.707, 7.443], [5.445, 3.518, 6.272], [9.935, 6.904, 12.554], [5.07, 7.368, 10.924], [2.313, 3.588, 5.905], [0.058, 5.784, 7.68], [3.992, 7.321, 9.705], [8.857, 4.262, 17.054], [0.138, 5.9, 6.066], [1.889, 1.726, 8.137], [10.112, 3.33, 16.568], [4.656, 7.613, 8.247], [2.916, 8.485, 10.001], [8.943, 5.798, 11.883], [8.752, 0.519, 9.084], [2.177, 0.62, 5.461], [10.296, 10.442, 8.743], [6.749, 1.529, 10.326], [1.367, 8.566, 12.108], [9.219, 2.185, 11.038], [8.821, 9.131, 5.384], [3.919, 3.954, 5.814], [5.776, 3.847, 7.861], [0.394, 7.495, 5.716], [2.238, 0.575, 7.07], [6.264, 9.827, 5.201], [5.852, 0.288, 10.809], [7.304, 8.705, 5.829], [3.201, 1.835, 10.753], [0.14, 5.764, 9.333], [0.694, 7.204, 9.797], [0.806, 10.75, 13.771], [6.324, 5.363, 9.971], [1.972, 1.54, 11.739], [2.636, 4.809, 10.538], [7.601, 5.665, 5.912], [6.919, 4.729, 8.665], [3.799, 5.115, 13.152], [9.21, 10.077, 12.353], [7.612, 5.646, 7.534], [3.381, 5.845, 9.55], [9.173, 5.46, 5.465], [6.623, 5.662, 15.288], [2.057, 3.175, 7.453], [10.387, 9.056, 5.872], [0.574, 9.761, 9.949], [5.102, 0.3, 5.858], [6.041, 6.153, 11.355], [5.566, 8.991, 8.208], [1.157, 4.614, 9.903], [1.381, 8.476, 10.494], [8.214, 1.952, 9.752], [7.103, 7.134, 5.375], [5.266, 5.288, 12.456], [1.957, 2.213, 5.039], [7.733, 10.016, 13.086], [1.336, 4.87, 5.555], [5.732, 9.643, 9.673], [7.971, 3.415, 9.03], [3.471, 3.434, 10.617], [9.304, 5.561, 10.282], [2.94, 1.35, 9.264], [3.894, 3.734, 16.656], [7.418, 7.585, 15.736], [0.918, 2.965, 13.639], [8.838, 10.124, 19.782], [1.329, 7.542, 22.345], [0.825, 4.364, 16.279], [8.176, 4.915, 19.661], [8.328, 6.176, 23.821], [10.079, 4.877, 23.45], [4.831, 2.293, 22.348], [4.831, 6.173, 23.817], [7.527, 3.396, 18.448], [8.346, 7.379, 20.198], [9.994, 6.032, 19.824], [6.827, 0.51, 19.749], [6.577, 10.126, 23.447], [6.581, 4.88, 23.448], [6.774, 2.565, 16.361], [4.879, 9.002, 17.899], [6.577, 8.653, 22.055], [2.052, 1.574, 15.946], [1.328, 2.291, 22.349], [3.666, 5.976, 14.51], [1.327, 8.982, 23.87], [8.327, 0.924, 23.824], [1.351, 10.297, 16.617], [10.032, 1.24, 19.518], [10.077, 10.127, 23.448], [3.08, 3.403, 22.064], [10.079, 3.403, 22.062], [8.326, 8.983, 23.867], [4.832, 3.733, 23.874], [3.49, 10.211, 17.02], [1.351, 1.884, 20.234], [7.839, 0.848, 14.02], [1.236, 7.155, 20.286], [4.825, 0.924, 23.82], [10.079, 8.653, 22.058], [3.079, 8.654, 22.058], [9.339, 6.649, 15.259], [8.328, 7.541, 22.343], [3.089, 6.747, 19.597], [8.224, 9.212, 16.625], [4.828, 7.542, 22.343], [3.08, 4.877, 23.45], [9.366, 2.649, 15.253], [1.329, 6.172, 23.818], [4.812, 10.532, 19.655], [8.062, 0.779, 16.159], [3.44, 4.708, 19.446], [6.142, 10.573, 16.932], [8.623, 8.586, 18.502], [7.904, 8.69, 13.993], [8.33, 3.734, 23.874], [5.984, 2.148, 18.919], [10.076, 6.124, 21.862], [0.163, 2.438, 17.802], [8.329, 2.29, 22.35], [6.065, 4.789, 18.158], [1.328, 3.731, 23.877], [3.071, 0.875, 21.863], [4.931, 7.186, 20.376], [3.079, 6.126, 21.864], [10.074, 0.875, 21.864], [2.825, 10.758, 19.694], [4.828, 8.981, 23.871], [6.576, 0.875, 21.864], [6.586, 6.318, 19.447], [10.03, 0.217, 16.069], [1.326, 0.923, 23.822], [6.58, 6.125, 21.86], [6.581, 3.404, 22.06], [3.077, 10.128, 23.448], [2.449, 6.098, 17.509], [0.957, 10.396, 18.582], [4.695, 5.743, 16.423], [4.748, 6.952, 18.133], [4.522, 1.225, 14.755], [4.456, 0.96, 11.313], [6.662, 9.071, 18.983], [10.148, 7.249, 18.163], [8.888, 4.446, 12.828], [3.108, 8.761, 19.057], [2.152, 3.701, 18.292], [9.95, 1.795, 12.945], [6.482, 10.032, 12.103], [2.735, 1.785, 13.968], [5.451, 7.935, 16.047], [3.274, 1.856, 18.547], [0.637, 6.501, 16.482], [8.398, 1.393, 18.022], [1.114, 8.433, 15.521], [7.485, 7.002, 17.707], [4.851, 1.714, 16.871], [0.608, 4.501, 19.39], [8.315, 2.223, 20.239], [-0.038, 8.612, 13.662], [8.365, 4.675, 14.868], [2.643, 5.467, 12.036]]}, "run_times": ["melt and quench of 2 cells with the learned potential PET-MAD, 64 runs (170 atoms): 4,447 to 6,312 s each on 4 vCPUs (AMD EPYC).", "r²SCAN relaxation, 128 runs (170 atoms): 335 to 3,341 s each on 16 vCPUs (AMD EPYC, Intel Xeon).", "HSE06 single point, 4 runs (170 atoms): 583 to 734 s each on 16 vCPUs (AMD EPYC)."]}